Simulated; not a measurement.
{"formula": "CsGeH", "space_group": "P2_1/m", "property": "spin–orbit splittings at the band edges", "method": {"name": "r²SCAN with spin–orbit coupling", "program": "dft", "known_error": "In our tests on 11 semiconductors with no atom heavier than tellurium, r²SCAN's split-off energies were typically 5% under the measured ones (in Carrier and Wei, arXiv:cond-mat/0403409), while its gaps are usually too narrow, and its spin splittings have had only one test against measurement (Sakano et al., arXiv:1205.3005)."}, "notes": ["The bands, and so the gap, were made self-consistent with spin–orbit coupling, with no atom moved.", "The crystal has an inversion, which with time reversal keeps every level twofold, so no band's spins are split.", "Coordinates of k are in the reciprocal axes of the conventional cell."], "caution": "The crystal's structure or ground state is in some doubt; see the notes after the results.", "structure": {"cell": {"a": 5.475, "b": 4.185, "c": 7.521, "beta": 109.32}, "sites": [["Cs", "2e", 0.1659, 0.25, 0.307], ["Ge", "2e", 0.4253, 0.25, 0.89], ["H", "2e", 0.1456, 0.25, 0.9149]], "relaxed_in": "r²SCAN+rVV10", "starting_structure": "a guess, made by putting other elements into a known structure and scaling its cell"}, "values": {"r²SCAN_gap_without_the_coupling_eV": 0.73, "r²SCAN_gap_with_the_coupling_eV": 0.73, "valence_top_at": "zone-boundary point k = (0.5, 0, 0)", "conduction_bottom_at": "near k = (0.12, 0, 0.31)", "valence_spin_splitting_meV": 0, "valence_spin_splitting_coefficient_α_eV_Å": 0, "conduction_spin_splitting_meV": 0, "conduction_spin_splitting_coefficient_α_eV_Å": 0}, "ground_state": {"method": "r²SCAN+rVV10", "program": "dft", "energy_above_hull_meV_per_atom": 17, "magnetic_order": "none"}, "notes_on_the_results": {"notes": ["Without the coupling, neither edge is a threefold level that lies clear of the other bands, so no split-off energy is given.", "The remaining notes are on the crystal's structure and ground state.", "At its size, the gap in r²SCAN+rVV10 is typically 20 to 40% too narrow, by our tests, and can be under half the real one."]}, "run_times": {"this_property": ["r²SCAN single point, 2 runs (6 atoms): 6 s (60 k-points) and 16 s (240 k-points) on 4 vCPUs (Intel Xeon).", "r²SCAN single point with band energies (6 atoms, 150 k-points, bands at 229 k-points): 6 s on 16 vCPUs (Intel Xeon).", "r²SCAN single point with band energies (6 atoms, 150 k-points, bands at 40 k-points): 10 s on 4 vCPUs (Intel Xeon).", "r²SCAN+SOC single point with band energies (6 atoms, 96 k-points, with a search for the band edges over many further k-points): 5 s on 16 vCPUs (AMD EPYC).", "Together these used 5.1 vCPU-minutes."]}}